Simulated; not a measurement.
{"formula": "FeSnF4", "space_group": "C2/c", "property": "refractive index and optical absorption", "method": {"name": "r²SCAN+U by independent particles, moved to HSE06's gap, without excitons, local fields, phonons or spin–orbit coupling", "program": "dft", "known_error": "We have no test on magnets, and in our tests on 54 other crystals with direct gaps over 1.2 eV, it missed the refractive index measured below the gap by 3% on average."}, "notes": ["In a magnet one shift for all transitions is crude, and those within an ion's own shell, which colour many such crystals, are missing.", "The onsets share the error of HSE06's gap. In our tests on 44 magnetic insulators of 3d metals, HSE06 missed the measured gap, mostly an edge of absorption, by 0.7 eV on average, and was usually too wide.", "The remaining notes are on the crystal's structure and ground state.", "In our tests on five chlorides and bromides, the gap in r²SCAN with a U was up to 1.5 eV too narrow. We have tested no fluoride, whose gap may be several eV too narrow.", "r²SCAN+U can choose the wrong magnetic order, or give one to a crystal that really has none."], "caution": "Some of these results are doubtful; see the notes after them.", "values": {"refractive_index_at_long_wavelengths": 1.81, "electronic_permittivity": 3.28, "refractive_index_at_589_nm": 1.89, "refractive_index_at_589_nm_by_polarisation": {"perpendicular to the bc plane": 1.78, "along b": 1.82, "along c": 2.05}, "birefringence_at_long_wavelengths": 0.166, "birefringence_at_589_nm": 0.269, "abbe_number": null, "onset_of_direct_absorption_at_1_per_μm_eV": 2.47, "onset_above_band_gap_eV": 0.04, "onset_of_direct_absorption_at_10_per_μm_eV": 3.64, "direct_absorption_at_589_nm_per_μm": 0, "efficiency_of_an_ideal_solar_cell_0.5_μm_thick_by_direct_absorption_percent": 10.2}, "structure": {"cell": {"a": 12.819, "b": 4.864, "c": 5.625, "beta": 102.21}, "sites": [["Fe", "4c", 0.25, 0.25, 0], ["Sn", "4e", 0, 0.2439, 0.25], ["F", "8f", 0.0895, 0.4271, 0.9516], ["F", "8f", 0.1924, 0.0549, 0.2774]], "relaxed_in": "r²SCAN+U (U = 2.5 eV on Fe)", "starting_structure": "a calculated one from the Alexandria database"}, "ground_state": {"method": "r²SCAN+U", "program": "dft", "energy_above_hull_meV_per_atom": 24, "magnetic_order": "antiferromagnetic"}, "notes_on_the_results": {"notes": ["Every transition is moved up by 0.46 eV, which makes the least direct gap 2.43 eV, as in HSE06. That is also its band gap.", "The transition across r²SCAN+U's least direct gap is weak: its Kane energy 2|p|²/m is 0.31 eV, as a mean over polarisations. The first transition at that point whose mean Kane energy is 1 eV or more lies 1.19 eV higher.", "Some polarisation reaches 1 per μm at 2.43 eV, but from 3.17 to 3.56 eV none does, and only at 4.23 eV do they all. The first polarisation lies along c and the last perpendicular to the bc plane, 90° apart. In between, the strongest absorption falls back to 0.42 per μm, at 3.30 eV.", "Up to 9 eV, the mean ε₂, smoothed by 0.1 eV, has peaks of 0.27 at 2.9 eV, 2.1 at 4.4 eV and 3.1 at 7.4 eV.", "The mean index rises by 0.0827 from 656 to 486 nm, for an Abbe number of 10.8, which doesn't count, since the crystal absorbs at or near those wavelengths.", "Sunlight (AM1.5G) offers 7.2 mA/cm² above the band gap of 2.43 eV, of which a film 500 nm thick on a mirror, with no reflection at its front, absorbs 5.2. With only the radiative loss of a perfect absorber with that gap, a film's efficiency would be 10.2%.", "A weaker band lies below the main absorption, and the onset at 1 per μm may be either's.", "The remaining notes are on the crystal's structure and ground state.", "The crystal's relaxation moved far from the starting structure.", "The crystal's relaxation began in space group Cc with 12 atoms in the primitive cell, and ended within 0.03 Å of the higher symmetry of space group C2/c.", "Another structure of this formula, one from Alexandria in space group P-1, lies 5 meV per atom below the crystal."]}, "run_times": {"this_property": ["HSE06 single point with band energies, 2 runs (24 atoms, 24 k-points, bands at 6 k-points, spin-polarised): 1.9 to 2.1 min each on 16 vCPUs (AMD EPYC).", "PBEsol+U single point, 2 runs (24 atoms, 9 k-points, spin-polarised): 7 to 11 s each on 4 vCPUs (AMD EPYC).", "PBEsol+U search for the lowest filling of the orbitals (24 atoms, 9 k-points, spin-polarised, light settings): 38 s on 4 vCPUs (AMD EPYC).", "r²SCAN+U single point with independent-particle optics (24 atoms, 120 k-points, 60-point k-mesh for the optics, 209 bands, k·p interpolation between the k-points, spin-polarised): 74 s on 16 vCPUs (AMD EPYC).", "r²SCAN+U single point with independent-particle optics (24 atoms, 120 k-points, 1 k-point for the optics, 55 empty bands, spin-polarised): 90 s on 16 vCPUs (AMD EPYC).", "Together these used 1.9 vCPU-hours."]}}